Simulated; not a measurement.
{"formula": "LaAs", "space_group": "Fm-3m", "property": "orbital make-up of the electronic states", "method": {"name": "r²SCAN+rVV10, with Löwdin's projections of the states", "program": "our DFT code", "known_error": "In our tests on 61 crystals, our DFT code and VASP agreed within 0.05 eV on a centre and 1 point on a share nine times in ten, but another choice of orbitals often changes a share by 10 to 60% of itself, and typically moves a centre by 0.1 eV, or by 0.3 for an early metal's d and 0.7 for a metal's p."}, "notes": ["Our DFT code projects the states on free atoms' orbitals, made orthogonal by Löwdin's method, and our own script averages over energy, so counts and shares are approximate.", "A shell's centre is the mean energy of the middle 80% of its filled states, over all its element's atoms, and its marks are the means around their 10% and 90% points. Its count includes its share of the bonds, so a formally empty shell has one too.", "Energies are from the Fermi level, and states are counted down to −12 eV, or −17 for La 5d, As 4s and As 4p. A shell may have gaps between its marks, so its centre is a mean and needn't be a level. Weight in a distant band can pull a mark far out, and the centre too.", "Densities of states are of both spins, and are converged to about 5%, except beside narrow peaks and in dips. Those at the Fermi level are averaged over about 0.1 eV, so beside a steep edge they take in its tail.", "The rest of the states lies in shells that aren't named, such as most elements' outer s, or in no orbital, as between the atoms. Most metals' empty p shells aren't projected on, so their neighbours' counts and shares take in part of that weight.", "The d shell of La is wide enough to take in part of the neighbours' states, so its weight in the filled states and at the Fermi level can be too high.", "The f shell of La is empty in the free atom, so its count is mixed in from other states, and its weight in the filled states and at the Fermi level depends much on the projection."], "caution": "The crystal's structure or ground state is in some doubt; see the notes after the results.", "values": {"filled_shells": {"La 5d": {"electrons_per_atom": 1.9, "centre_eV": null, "lower_mark_eV": null, "upper_mark_eV": -0.9}, "La 4f": {"electrons_per_atom": 0.2, "centre_eV": -1.15, "lower_mark_eV": -4.1, "upper_mark_eV": -0.5}, "As 4s": {"electrons_per_atom": 1.6, "centre_eV": -9.53, "lower_mark_eV": -10.5, "upper_mark_eV": -9.2}, "As 4p": {"electrons_per_atom": 3.9, "centre_eV": -1.57, "lower_mark_eV": -3.3, "upper_mark_eV": -0.8}}, "states_at_the_fermi_level_per_eV_per_atom": 0.02, "mean_states_per_eV_per_atom_in_ranges_from_the_fermi_level": {"−1.5 to 0 eV": 1.02, "−0.3 to 0 eV": 0.063, "0 to 0.3 eV": 0.029, "0 to 1.5 eV": 0.2}, "shares_at_the_fermi_level_percent": {"As 4p": 55, "La 5d": 30, "La 4f": 13, "the rest": 2}, "states_at_the_fermi_level_per_eV_per_atom_of_its_element": {"La 5d": 0.012, "La 4f": 0.005, "As 4s": 0.0, "As 4p": 0.022}}, "structure": {"cell": {"a": 6.176}, "sites": [["La", "4a", 0, 0, 0], ["As", "4b", 0.5, 0.5, 0.5]], "relaxed_in": "r²SCAN+rVV10", "starting_structure": "a measured one from the Crystallography Open Database"}, "ground_state": {"method": "r²SCAN+rVV10", "program": "our DFT code", "energy_above_hull_meV_per_atom": 0, "magnetic_order": "none"}, "notes_on_the_results": {"notes": ["Part of La 5d lies far down, among the s bands, which pull its lower mark down to −8.6 eV, and can pull its centre too, which comes out at −2.22 eV, so neither is given as a value.", "Within 1.5 eV of the Fermi level the density of states, per eV and atom and averaged over about 0.1 eV, is highest (2.66) at −1.35 eV. It stays above half of that from −1.78 to −1.07 eV. Within 1.5 eV of the Fermi level it is lowest (0.011) at +0.05 eV.", "The remaining notes are on the crystal's structure and ground state.", "The ground state's bands, in r²SCAN+rVV10, touch or overlap only slightly, and that functional can close a real gap."]}, "run_times": {"this_property": ["Our DFT code, r²SCAN+rVV10 single point with density of states (2 atoms, 10×10×10 k-mesh, 18×18×18 k-mesh for the density of states): 9 s on 4 vCPUs (Intel Xeon)."]}}